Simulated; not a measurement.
{"formula": "YZnAl", "space_group": "P6_3/mmc", "property": "orbital make-up of the electronic states", "method": {"name": "r²SCAN, with Löwdin's projections of the states", "program": "our DFT code", "known_error": "In our tests on 61 crystals, our DFT code and VASP agreed within 0.05 eV on a centre and 1 point on a share nine times in ten, but another choice of orbitals often changes a share by 10 to 60% of itself, and typically moves a centre by 0.1 eV, or by 0.3 for an early metal's d and 0.7 for a metal's p."}, "notes": ["Our DFT code projects the states on free atoms' orbitals, made orthogonal by Löwdin's method, and our own script averages over energy, so counts and shares are approximate.", "A shell's centre is the mean energy of the middle 80% of its filled states, over all its element's atoms, and its marks are the means around their 10% and 90% points. Its count includes its share of the bonds, so a formally empty shell has one too.", "In our tests against measurement (in arXiv:1505.05245 and arXiv:2007.11150), r²SCAN put the d states of Zn and Cd 1.6 to 3.2 eV too high.", "Energies are from the Fermi level, and states are counted down to −17 eV. A shell may have gaps between its marks, so its centre is a mean and needn't be a level. Weight in a distant band can pull a mark far out, and the centre too.", "Densities of states are of both spins, and are converged to about 5%, except beside narrow peaks and in dips. Those at the Fermi level are averaged over about 0.1 eV, so beside a steep edge they take in its tail.", "The rest of the states lies in shells that aren't named, such as most elements' outer s, or in no orbital, as between the atoms. Most metals' empty p shells aren't projected on, so their neighbours' counts and shares take in part of that weight.", "The d shell of Y is wide enough to take in part of the neighbours' states, so its weight in the filled states and at the Fermi level can be too high.", "The remaining notes are on the crystal's structure and ground state.", "A real form can lie above another if it is made at high pressure or temperature. DFT can also misrank two forms, as r²SCAN puts rutile above anatase, and hcp Co above bcc."], "caution": "The crystal's structure or ground state is in some doubt; see the notes after the results.", "values": {"filled_shells": {"Y 4d": {"electrons_per_atom": 2.3, "centre_eV": -1.91, "lower_mark_eV": -5.6, "upper_mark_eV": -0.2}, "Zn 3d": {"electrons_per_atom": 9.9, "centre_eV": -7.33, "lower_mark_eV": -7.5, "upper_mark_eV": -7.2}, "Al 3p": {"electrons_per_atom": 2.8, "centre_eV": -2.04, "lower_mark_eV": -5.5, "upper_mark_eV": -0.5}}, "states_at_the_fermi_level_per_eV_per_atom": 0.57, "mean_states_per_eV_per_atom_in_ranges_from_the_fermi_level": {"−1.5 to 0 eV": 0.63, "−0.3 to 0 eV": 0.62, "0 to 0.3 eV": 0.48, "0 to 1.5 eV": 0.38}, "shares_at_the_fermi_level_percent": {"Y 4d": 67, "Al 3p": 22, "Zn 3d": 1, "the rest": 9}, "states_at_the_fermi_level_per_eV_per_atom_of_its_element": {"Y 4d": 1.15, "Zn 3d": 0.023, "Al 3p": 0.37}}, "structure": {"cell": {"a": 4.435, "c": 7.279}, "sites": [["Y", "2a", 0, 0, 0], ["Zn", "2c", "1/3", "2/3", 0.25], ["Al", "2d", "1/3", "2/3", 0.75]], "relaxed_in": "r²SCAN", "starting_structure": "a calculated one from the Materials Project"}, "ground_state": {"method": "r²SCAN", "program": "our DFT code", "energy_above_hull_meV_per_atom": 9, "magnetic_order": "none"}, "notes_on_the_results": {"notes": ["Within 1.5 eV of the Fermi level the density of states, per eV and atom and averaged over about 0.1 eV, is highest (0.81) at −0.90 eV. It stays above half of that from −2.03 to +0.53 eV. Within 1.5 eV of the Fermi level it is lowest (0.29) at +1.30 eV.", "The remaining notes are on the crystal's structure and ground state.", "The crystal lies 9 meV per atom above another structure of this formula, one built by analogy with a form of HoRhAl, in space group Pnma."]}, "run_times": {"this_property": ["Our DFT code, r²SCAN single point with density of states (6 atoms, 405 k-points, 2,601-point k-mesh for the density of states): 15 s on 4 vCPUs (Intel Xeon)."]}}